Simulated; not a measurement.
{"formula": "K4TlF5", "space_group": "I4/m", "property": "spin–orbit splittings at the band edges", "method": {"name": "r²SCAN with spin–orbit coupling", "program": "dft", "known_error": "In our tests on 11 semiconductors with no atom heavier than tellurium, r²SCAN's split-off energies were typically 5% under the measured ones (in Carrier and Wei, arXiv:cond-mat/0403409), while its gaps are usually too narrow, and its spin splittings have had only one test against measurement (Sakano et al., arXiv:1205.3005)."}, "notes": ["The bands, and so the gap, were made self-consistent with spin–orbit coupling, with no atom moved.", "The crystal has an inversion, which with time reversal keeps every level twofold, so no band's spins are split.", "Coordinates of k are in the reciprocal axes of the conventional cell.", "The remaining notes are on the crystal's structure and ground state.", "Without spin–orbit coupling, the gap in r²SCAN of a halide of Tl or Pb is typically about 10% too narrow.", "With spin–orbit coupling a gap in r²SCAN is usually too narrow, so it needn't be nearer the real one than the gap without."], "values": {"r²SCAN_gap_without_the_coupling_eV": 4.85, "r²SCAN_gap_with_the_coupling_eV": 4.39, "valence_top_at": "zone-boundary point k = (0.5, 0.5, 0.5)", "conduction_bottom_at": "zone-boundary point k = (0.5, 0, 0.5)", "valence_spin_splitting_meV": 0, "valence_spin_splitting_coefficient_α_eV_Å": 0, "conduction_spin_splitting_meV": 0, "conduction_spin_splitting_coefficient_α_eV_Å": 0}, "structure": {"cell": {"a": 8.493, "c": 5.373}, "sites": [["K", "8h", 0.199, 0.3972, 0], ["Tl", "2a", 0, 0, 0], ["F", "2b", 0, 0, 0.5], ["F", "8h", 0.1034, 0.6919, 0]], "relaxed_in": "r²SCAN", "starting_structure": "a calculated one from the Alexandria database"}, "ground_state": {"method": "r²SCAN", "program": "dft", "energy_above_hull_meV_per_atom": 11, "magnetic_order": "none"}, "notes_on_the_results": {"notes": ["Without the coupling, the conduction edge at the zone-boundary point k = (0.5, 0.5, 0) has three levels within 1.56 eV. With it, the second pair of levels there lies 1.14 eV higher than the first, and the third 1.92 eV higher. The closest fit to one threefold level has a split-off energy of 937 meV. That doesn't count as a value, since levels so far apart may be unrelated, and fit by chance.", "Without the coupling, the valence edge isn't a threefold level that lies clear of the other bands, so it gets no split-off energy."]}, "run_times": {"this_property": ["r²SCAN+SOC single point with band energies (10 atoms, 45 k-points, with a search for the band edges over many further k-points): 11 s on 16 vCPUs (Intel Xeon)."]}}